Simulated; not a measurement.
{"formula": "CsGaCr2O8", "space_group": "C2/m", "property": "refractive index and optical absorption", "method": {"name": "r²SCAN by independent particles, moved to HSE06's gap, without excitons, local fields, phonons or spin–orbit coupling", "program": "dft", "known_error": "In our tests on 54 crystals with direct gaps over 1.2 eV, it missed the refractive index measured below the gap by 3% on average, while Abbe numbers were about a quarter too high, and absorption near the edge was often only half the measured."}, "notes": ["The chromate ion also absorbs light below this gap, by an excitation within the ion, so the gap is no edge of absorption. The onsets and the Abbe number are then too high, and the index too low.", "The onsets share the error of HSE06's gap. We have no test on chromates, and in our tests on 35 oxides of other early transition metals with wide gaps, HSE06 lay 1.0 eV above the measured edge of absorption on average.", "Coordinates of k are in the reciprocal axes of the conventional cell.", "The remaining notes are on the crystal's structure and ground state.", "In a chromate or an alkali metal's vanadate, the gap in r²SCAN can be too wide, as four were by 15 to 23% in our tests."], "structure": {"cell": {"a": 8.659, "b": 5.453, "c": 8.467, "beta": 96.25}, "sites": [["Cs", "2a", 0, 0, 0], ["Ga", "2c", 0, 0, 0.5], ["Cr", "4i", 0.3773, 0, 0.6847], ["O", "4i", 0.2264, 0, 0.5512], ["O", "4i", 0.3272, 0, 0.8611], ["O", "8j", 0.017, 0.2498, 0.3368]], "relaxed_in": "r²SCAN", "starting_structure": "a guess, made by putting other elements into a known structure and scaling its cell"}, "values": {"refractive_index_at_long_wavelengths": 1.96, "electronic_permittivity": 3.82, "refractive_index_at_589_nm": 2.03, "refractive_index_at_589_nm_by_polarisation": {"nearly perpendicular to the bc plane": 2.0, "along b": 2.04, "at 5° from c": 2.05}, "birefringence_at_long_wavelengths": 0.043, "birefringence_at_589_nm": 0.044, "abbe_number": 17, "onset_of_direct_absorption_at_1_per_μm_eV": 3.96, "onset_above_band_gap_eV": 0.18, "onset_of_direct_absorption_at_10_per_μm_eV": 4.04, "direct_absorption_at_589_nm_per_μm": 0, "efficiency_of_an_ideal_solar_cell_0.5_μm_thick_by_direct_absorption_percent": 0.0}, "ground_state": {"method": "r²SCAN", "program": "dft", "energy_above_hull_meV_per_atom": 0, "magnetic_order": "none"}, "notes_on_the_results": {"notes": ["Every transition is moved up by 1.14 eV, which makes the least direct gap 3.96 eV, as in HSE06. The band gap in HSE06 is 3.78 eV, and without phonons nothing is absorbed between the two.", "The transition across r²SCAN's least direct gap, at the zone-boundary point k = (1, 0, 0), is weak: its Kane energy 2|p|²/m is 0.45 eV, as a mean over polarisations. The first transition at that point whose mean Kane energy is 1 eV or more lies 2.81 eV higher. But absorption is strong just above that gap, so the transition across the least direct gap doesn't describe the edge.", "Some polarisation reaches 1 per μm at 3.96 eV, and at 4.22 eV all of them do, a spread of 0.27 eV. The first polarisation lies at 32° from a and the last at 47° from a, 78° apart.", "Up to 11 eV, the mean ε₂, smoothed by 0.1 eV, has peaks of 4.9 at 4.7 eV, 5.9 at 6.7 eV and 3.9 at 8.0 eV."]}, "run_times": {"this_property": ["HSE06 single point with band energies (12 atoms, 50 k-points, bands at 7 k-points): 19 s on 16 vCPUs (Intel Xeon).", "r²SCAN single point with independent-particle optics (12 atoms, 96 k-points, 48-point k-mesh for the optics, 100 bands, k·p interpolation between the k-points): 66 s on 4 vCPUs (AMD EPYC).", "r²SCAN single point with independent-particle optics (12 atoms, 96 k-points, 1 k-point for the optics, 31 empty bands): 18 s on 4 vCPUs (AMD EPYC).", "Together these used 11 vCPU-minutes."]}}